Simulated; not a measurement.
{"formula": "EuPdAt4O12", "space_group": "C2", "property": "Mössbauer parameters", "of": {"nucleus": "151Eu"}, "method": {"name": "r²SCAN", "program": "dft", "known_error": "In our tests its isomer shifts missed 26 measured ones by 1.3 mm/s on average, of a range of 14."}, "notes": ["The parameters are for atoms at rest. Velocities are for the γ ray of 21.54 keV. The coupling is eQVzz, for the ground level's tabulated quadrupole moment Q of +903 mb (Stone, IAEA, INDC(NDS)-0833, 2021).", "The isomer shift is against EuF₃, from the density at the nucleus by a straight line that is fitted to the measured shifts of 26 sites. It spreads the shifts of Eu(II) about half as widely again as they are measured. For Eu(III) it has held only in oxides and a fluoride. Beside Cl and Br, r²SCAN left that ion partly divalent, and its shift 4 mm/s too low. We haven't compared this nucleus's calculated couplings with measured ones.", "Spin–orbit coupling is left out, which can move the gradients at and beside Eu and At. In our tests it moved some heavy elements' by next to nothing, and Bi's in Bi₂Se₃ by over half.", "The gradients are those of the magnetic state, whose order, uneven filling of the orbitals or slight distortion can give a site a gradient or an asymmetry that the structure's symmetry forbids.", "In a metal, Eu that is really trivalent or of intermediate valence can come out too nearly divalent, with a shift that is several mm/s too low.", "The remaining notes are on the crystal's structure and ground state.", "Nearly all the compounds of At from which the hull is built are copies of like elements' compounds, so a missing competing phase is likelier than usual.", "r²SCAN puts Eu's filled 4f levels too high, which narrows the gap of a compound of divalent Eu or closes it, and its volume can be 5% too small. Spin–orbit coupling, left out unless a result names it, is strong in At. In our r²SCAN tests it raised four astatides' formation energies by 0.2 eV per At atom, lowered KAtF₄'s by as much, and narrowed the astatides' gaps by up to 0.9 eV.", "Without a U, r²SCAN can turn an insulating oxide or halide with moments into a metal.", "r²SCAN can choose the wrong magnetic order in a metal."], "caution": "The crystal's structure or ground state is in some doubt; see the notes after the results.", "structure": {"cell": {"a": 13.074, "b": 5.488, "c": 7.838, "beta": 109.21}, "sites": [["Eu", "2a", 0, 0, 0], ["Pd", "2b", 0, 0.8265, 0.5], ["At", "4c", 0.1584, 0.5111, 0.3108], ["At", "4c", 0.1768, 0.5123, 0.8325], ["O", "4c", 0.0126, 0.3706, 0.2079], ["O", "4c", 0.0963, 0.83, 0.3475], ["O", "4c", 0.1213, 0.8372, 0.7325], ["O", "4c", 0.1582, 0.694, 0.0748], ["O", "4c", 0.1769, 0.3846, 0.5841], ["O", "4c", 0.1807, 0.1887, 0.1012]], "relaxed_in": "r²SCAN", "starting_structure": "a guess, made by putting other elements into another crystal's structure, with its cell estimated from like compounds, by learned potentials and a fit to DFT's volumes"}, "values": {"sites": {"Eu": {"isomer_shift_mm_per_s": -9.5, "quadrupole_coupling_mm_per_s": -21.03, "Vzz_1e21_V_per_m2": -16.7, "asymmetry": 0.79, "Vzz_axis": "at 27° to its shortest bond (to O)"}}}, "ground_state": {"method": "r²SCAN", "program": "dft", "energy_above_hull_meV_per_atom": 53, "magnetic_order": "ferromagnetic", "kind_of_order_is_decided_in_this_method": false}, "notes_on_the_results": {"notes": ["No hyperfine field is given, since in our tests at Eu and Gd its contact part was 3 to 8 times the whole measured field.", "The remaining notes are on the crystal's structure and ground state.", "The crystal's relaxation began in space group P1 with 18 atoms in the primitive cell, and ended within 0.03 Å of the higher symmetry of space group C2.", "The magnetic order is undecided, since the lowest states are too close to rank with confidence."]}, "run_times": {"this_property": ["r²SCAN single point with electric field gradients (18 atoms, 720 k-points, spin-polarised): 37 min on 32 vCPUs (Intel Xeon).", "r²SCAN single point with electric field gradients (18 atoms, 378 k-points, spin-polarised): 3.7 min on 16 vCPUs (AMD EPYC).", "Together these used 21 vCPU-hours."]}}